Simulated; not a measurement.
{"formula": "MgPdAl", "space_group": "Imma", "property": "optical response and colour of a metal", "method": {"name": "r²SCAN", "program": "dft", "known_error": "In our tests on 21 metals, its reflectance near 633 nm missed the measured one by 4 percentage points in the median, but by 19 to 28 in copper, TiN and AuAl₂, and in an earlier test by 38 in VN."}, "notes": ["The spectrum is that of independent particles, without local fields or spin–orbit coupling. The free electrons' damping isn't calculated, but taken as 0.1 eV. The transitions between bands are smeared by 0.1 eV, and their lifetimes, which would smooth peaks and dips, are left out.", "A reflectance is a flat surface's at normal incidence, and the colour is that of its mirror reflection in daylight. They and ε are means over polarisations. The film is free-standing and has that mean ε, and the sunlight is AM1.5G. The sphere is far smaller than the wavelength, and a value for a range is a mean over photon energy.", "The lowest plasmon is taken as the first energy at which ε₁ rises through zero with an ε₂ under 2, or under 5 if that zero is sharp. The strongest peak of energy loss can lie far higher. Over 8 eV ε₁ often grazes zero, so the plasmon can be many eV wide, and another zero could have counted. Its energy hasn't been tested against measurement."], "structure": {"cell": {"a": 5.194, "b": 5.447, "c": 7.015}, "sites": [["Mg", "4e", 0, 0.25, 0.6339], ["Pd", "4a", 0, 0, 0], ["Al", "4c", 0.25, 0.25, 0.25]], "relaxed_in": "r²SCAN", "starting_structure": "a calculated one from the Alexandria database"}, "values": {"unscreened_plasma_energy_of_free_electrons_eV": 5.42, "least_unscreened_plasma_energy_over_polarisations_eV": 4.34, "polarisation_of_plasmon_and_onset": "along c", "lowest_plasmon_eV": 14.31, "interband_onset_eV": null, "reflectance_percent": {"450 nm": 55, "550 nm": 60, "633 nm": 62, "650 nm": 61}, "permittivity_at_633_nm": {"ε1": -5.5, "ε2": 19}, "interband_ε2": {"0.5 eV": 62, "0.75 eV": 44, "1 eV": 38, "1.25 eV": 26, "1.5 eV": 17, "2 eV": 18, "3 eV": 11, "5 eV": 5.5}, "plasmonic_quality_−ε1/ε2_at_633_nm": 0.3, "colour_CIELAB": {"L*": 82, "a*": 0, "b*": 4, "C*": 4}, "sunlight_absorbed_by_an_opaque_piece_percent": 35, "daylight_through_a_10_nm_film_percent": 25, "width_of_hyperbolic_range_eV": 0.0, "absorption_of_a_small_sphere_in_water_um2_per_um3": {"400 to 700 nm": 17, "700 to 1350 nm": 4.9}, "mean_interband_ε2_from_800_to_2500_nm": 36}, "ground_state": {"method": "r²SCAN", "program": "dft", "energy_above_hull_meV_per_atom": 19, "magnetic_order": "none"}, "notes_on_the_results": {"notes": ["The DFT code found the electrons' ground state again for the spectrum, with its own PAW datasets, at the structure that an earlier build had relaxed. The spectrum's ε₁ includes, at each photon energy, the part from the empty bands above those that are summed, and from the atoms' cores where their datasets allow that.", "The free electrons' plasma energy is 5.42 eV (5.1 along a, 4.3 along b and 6.6 along c). The plasmon is given for light polarised along c, where the crystal conducts best. With the transitions between bands, the lowest plasmon lies at 14.31 eV, where that polarisation's ε₁ rises through zero and ε₂, with the free electrons' part, is 0.96.", "For light polarised along c, the ε₂ of the transitions between bands is already over 1 at 0.3 eV, the lowest energy that is looked at, so no onset is given. A clear window, in which it stays under 1 just above the plasmon, is looked for only where the plasmon lies under 5 eV.", "At 633 nm, by axis, ε is −5.4 + 21i along a, 1.5 + 22i along b and −13 + 13i along c. Depending on the polarisation, it reflects 60% along a, 54% along b and 71% along c, a contrast of 16 points by the unrounded values.", "The absorption of a small sphere of it in water has no strong, clear peak between 0.5 and 5 eV, but rises to 99 μm² per μm³ by 5 eV. The sphere's plasmon needs ε₁ near −3.5 and a small ε₂.", "From 1.30 eV to 2.00 eV, ε₁ is negative for one polarisation and positive for another, and that is the widest of several such stretches. But to count as hyperbolic it has to be larger in size than ε₂ in both, and no such range is 0.05 eV wide. Within that stretch it comes nearest at 1.68 eV, where ε is −12 + 18i along a, 7.6 + 17i along b and −17 + 14i along c.", "ε₁ only grazes zero at the plasmon of 14.31 eV, so a small change in ε₁ would remove that crossing. At energies just above the plasmon it stays under 0.05, and it turns negative again at 15.44 eV. Its widest positive stretch after that is from 15.54 eV to the spectrum's end, at 24.00 eV."]}, "run_times": {"this_property": ["r²SCAN single point with independent-particle optics (6 atoms, 588 k-points, 42 empty bands, k·p interpolation between 294 of the k-points): 61 s on 16 vCPUs (Intel Xeon)."]}}